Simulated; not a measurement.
{"formula": "Ti2Co2Pt2ZnAl", "space_group": "P-4m2", "property": "magnetic moments under pressure", "method": {"name": "r²SCAN, from cells of slightly less and more volume with the shape and atoms relaxed, at 0 K", "program": "dft", "known_error": "In our tests of r²SCAN on three strongly magnetic metals, the net moment's fall with pressure was within 12% of the measured one in two of them, but three times too small in YFe₂, and in 29 crystals whose d ln m/d ln V was 1 or more, another meta-GGA found no magnetic order in half, and typically differed by a factor of two in the rest."}, "notes": ["The values leave out spin–orbit coupling.", "The remaining notes are on the crystal's structure and ground state.", "r²SCAN can give a metal moments that are too large, or that the real one lacks, and can choose the wrong order."], "values": {"log_moment_slope_with_log_volume": 0.71, "hydrostatic_bulk_modulus_GPa": 187}, "structure": {"cell": {"a": 4.277, "c": 6.055}, "sites": [["Ti", "1a", 0, 0, 0], ["Ti", "1c", 0.5, 0.5, 0.5], ["Co", "2g", 0, 0.5, 0.2491], ["Pt", "2g", 0, 0.5, 0.7441], ["Zn", "1b", 0.5, 0.5, 0], ["Al", "1d", 0, 0, 0.5]], "relaxed_in": "r²SCAN", "starting_structure": "a calculated one from the Open Quantum Materials Database"}, "ground_state": {"method": "r²SCAN", "program": "dft", "energy_above_hull_meV_per_atom": 0, "magnetic_order": "antiferromagnetic"}, "notes_on_the_results": {"notes": ["With 2% less and more volume (steps of 0.02 in ln V), and the shape and atoms relaxed, in the same magnetic order, the pressure changes by +3.90 and −3.56 GPa, which is a bulk modulus of 187 GPa. Each 1% of volume changes a by 0.33% and c by 0.35%.", "The integral of the spin density's size, which is 0.50 μB per atom, changes by −1.43% when squeezed and by +1.41% when stretched, so d ln m/d ln V is 0.71."]}, "run_times": {"this_property": ["r²SCAN relaxation in a fixed cell, 5 runs (8 atoms, 768 k-points, spin-polarised): from 32 s (4 steps) to 81 s (3 steps) on 16 vCPUs, summing to 4.9 min."]}}